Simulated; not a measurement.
{"material": "amorphous La₀.₇Ti₀.₃O₁.₄₁N₀.₁₆ on GaN", "family": "amorphous insulators on GaN and silicon carbide", "design": {"channel": "GaN", "host": "La", "guest": "Ti", "share": 0.3, "nitrogen": 0.1}, "what": "one periodic stack of amorphous La₀.₇Ti₀.₃O₁.₄₁N₀.₁₆ and GaN(0001), with two interfaces", "formula": "Ga120La27Ti12H18N127O63", "method": "Quenched from the melt with the learned potential PET-MAD, and partly relaxed in r²SCAN with the channel's inner planes held. The barriers use this stack's line-up, HSE06 edges for the channel, and dielectric-dependent PBE0 edges for the vibrating glass. The channel is two mirrored halves, whose backs are capped with hydrogen and face each other across a gap.", "check_against_measurements": {"summary": "Barriers for holes were compared with 18 photoemission values from three groups, mostly of simple oxides on GaN. A change of insulator within one group's values was 0.63 eV off, against 1.03 eV for predicting no change, but among the metal oxides alone it was hardly better than predicting no change. Barriers for electrons failed the same check (1.6 eV off, no better than no change), and oxynitrides, the interface's own dipole and the other properties are unchecked.", "properties": {"barrier for holes": {"bar": "missed, with an error in a change of 0.63 eV, where 0.5 was allowed and predicting no change gives 1.03", "least_change_taken_as_resolved": "0.65 eV"}}, "failed": {"barrier for electrons": "an error in a change of 1.63 eV, against a bar of 0.50 and 1.60 for predicting no change"}}, "known_limit": "Against 12 measured cases on GaN and SiC, ten of this method's conduction edges were within about 0.8 eV, as often high as low. MgO's was about 3 eV too low, and that of an oxide of Al and Ti 1.5 eV too high. So a change in the barrier for electrons between insulators was no better than predicting none.", "caveats": ["By our own rule, a cell is partly crystallised if its cations' strongest Bragg peak is over half a perfect crystal's. Glassy ones have 0.15 to 0.4 of it, and some lie between.", "The hybrid's gaps of these glasses can miss those of real films by about 2 eV either way. Silica's is 9.9 eV against a measured 8.9 (Afanas'ev and Stesmans, 2000), and MgO's barriers on GaN are 2.3 eV for holes and 0.1 for electrons, against a measured 1.2 and 2.8 (Supardan and colleagues, 2019)."], "against_photoemission": "This very pair wasn't compared. In the check's La₂O₃ on GaN, the barrier for holes is 0.97 eV below one group's measured value. Nitrogen moves the valence edge, and this design may miss by another amount.", "quench_ps": 14.1, "partly_crystallised": false, "strongest_bragg_peak_of_the_cations": 0.323, "barriers_ev": {"electrons": 1.901, "holes": -0.223}, "r2scan_gap_at_one_k_point_ev": 1.466, "largest_force_left_ev_angstrom": 0.325, "structure_from_learned_potential": {"lattice_angstrom": [[9.567, 5.524, 0.0], [-9.567, 5.524, 0.0], [0.0, 0.0, 47.239]], "sites_fractional": [["Ga", 0.0032, 0.4993, 0.596], ["Ga", 0.1681, 0.8337, 0.5919], ["Ga", 0.0059, 0.0026, 0.5942], ["Ga", 0.1615, 0.3294, 0.5913], ["Ga", 0.3316, 0.6643, 0.5845], ["Ga", 0.3369, 0.1683, 0.5924], ["Ga", 0.5027, 0.4998, 0.5924], ["Ga", 0.676, 0.8351, 0.5934], ["Ga", 0.5001, 0.0023, 0.5927], ["Ga", 0.6686, 0.3349, 0.592], ["Ga", 0.8392, 0.6674, 0.5978], ["Ga", 0.8302, 0.1663, 0.5974], ["N", 0.1661, 0.6663, 0.5792], ["N", 0.3349, 0.0004, 0.5793], ["N", 0.1687, 0.167, 0.579], ["N", 0.3331, 0.4978, 0.5794], ["N", 0.5029, 0.8323, 0.5814], ["N", 0.5018, 0.3346, 0.579], ["N", 0.6706, 0.6657, 0.581], ["N", 0.8378, 0.0046, 0.581], ["N", 0.667, 0.166, 0.5798], ["N", 0.8386, 0.5031, 0.5816], ["N", 1.0, 0.8315, 0.5802], ["N", 0.996, 0.3315, 0.5807], ["Ga", 0.1636, 0.6662, 0.5375], ["Ga", 0.3335, 0.0004, 0.5383], ["Ga", 0.1664, 0.1656, 0.5383], ["Ga", 0.3334, 0.4973, 0.5374], ["Ga", 0.503, 0.8357, 0.538], ["Ga", 0.5003, 0.3329, 0.5381], ["Ga", 0.6685, 0.6667, 0.5393], ["Ga", 0.8351, 0.0022, 0.5395], ["Ga", 0.668, 0.1672, 0.5388], ["Ga", 0.8345, 0.5015, 0.5397], ["Ga", 0.9987, 0.8328, 0.5391], ["Ga", 0.998, 0.3326, 0.5393], ["N", 0.0, 0.5, 0.5254], ["N", 0.1667, 0.8333, 0.5254], ["N", 0.0, 0.0, 0.5254], ["N", 0.1667, 0.3333, 0.5254], ["N", 0.3333, 0.6667, 0.5254], ["N", 0.3333, 0.1667, 0.5254], ["N", 0.5, 0.5, 0.5254], ["N", 0.6667, 0.8333, 0.5254], ["N", 0.5, 0.0, 0.5254], ["N", 0.6667, 0.3333, 0.5254], ["N", 0.8333, 0.6667, 0.5254], ["N", 0.8333, 0.1667, 0.5254], ["Ga", 0.0, 0.5, 0.484], ["Ga", 0.1667, 0.8333, 0.484], ["Ga", 0.0, 0.0, 0.484], ["Ga", 0.1667, 0.3333, 0.484], ["Ga", 0.3333, 0.6667, 0.484], ["Ga", 0.3333, 0.1667, 0.484], ["Ga", 0.5, 0.5, 0.484], ["Ga", 0.6667, 0.8333, 0.484], ["Ga", 0.5, 0.0, 0.484], ["Ga", 0.6667, 0.3333, 0.484], ["Ga", 0.8333, 0.6667, 0.484], ["Ga", 0.8333, 0.1667, 0.484], ["N", 0.1667, 0.6667, 0.4704], ["N", 0.3333, 1.0, 0.4704], ["N", 0.1667, 0.1667, 0.4704], ["N", 0.3333, 0.5, 0.4704], ["N", 0.5, 0.8333, 0.4704], ["N", 0.5, 0.3333, 0.4704], ["N", 0.6667, 0.6667, 0.4704], ["N", 0.8333, 1.0, 0.4704], ["N", 0.6667, 0.1667, 0.4704], ["N", 0.8333, 0.5, 0.4704], ["N", 0.0, 0.8333, 0.4704], ["N", 1.0, 0.3333, 0.4704], ["Ga", 0.1667, 0.6667, 0.429], ["Ga", 0.3333, 1.0, 0.429], ["Ga", 0.1667, 0.1667, 0.429], ["Ga", 0.3333, 0.5, 0.429], ["Ga", 0.5, 0.8333, 0.429], ["Ga", 0.5, 0.3333, 0.429], ["Ga", 0.6667, 0.6667, 0.429], ["Ga", 0.8333, 1.0, 0.429], ["Ga", 0.6667, 0.1667, 0.429], ["Ga", 0.8333, 0.5, 0.429], ["Ga", 0.0, 0.8333, 0.429], ["Ga", 1.0, 0.3333, 0.429], ["N", 0.0, 0.5, 0.4155], ["N", 0.1667, 0.8333, 0.4155], ["N", 0.0, 0.0, 0.4155], ["N", 0.1667, 0.3333, 0.4155], ["N", 0.3333, 0.6667, 0.4155], ["N", 0.3333, 0.1667, 0.4155], ["N", 0.5, 0.5, 0.4155], ["N", 0.6667, 0.8333, 0.4155], ["N", 0.5, 0.0, 0.4155], ["N", 0.6667, 0.3333, 0.4155], ["N", 0.8333, 0.6667, 0.4155], ["N", 0.8333, 0.1667, 0.4155], ["Ga", 0.0, 0.5, 0.374], ["Ga", 0.1667, 0.8333, 0.374], ["Ga", 0.0, 0.0, 0.374], ["Ga", 0.1667, 0.3333, 0.374], ["Ga", 0.3333, 0.6667, 0.374], ["Ga", 0.3333, 0.1667, 0.374], ["Ga", 0.5, 0.5, 0.374], ["Ga", 0.6667, 0.8333, 0.374], ["Ga", 0.5, 0.0, 0.374], ["Ga", 0.6667, 0.3333, 0.374], ["Ga", 0.8333, 0.6667, 0.374], ["Ga", 0.8333, 0.1667, 0.374], ["N", 0.1667, 0.6667, 0.3605], ["N", 0.3333, 1.0, 0.3605], ["N", 0.1667, 0.1667, 0.3605], ["N", 0.3333, 0.5, 0.3605], ["N", 0.5, 0.8333, 0.3605], ["N", 0.5, 0.3333, 0.3605], ["N", 0.6667, 0.6667, 0.3605], ["N", 0.8333, 1.0, 0.3605], ["N", 0.6667, 0.1667, 0.3605], ["N", 0.8333, 0.5, 0.3605], ["N", 0.0, 0.8333, 0.3605], ["N", 1.0, 0.3333, 0.3605], ["H", 0.3333, 1.0, 0.3389], ["H", 0.1667, 0.1667, 0.3389], ["H", 0.3333, 0.5, 0.3389], ["H", 0.5, 0.8333, 0.3389], ["H", 0.6667, 0.6667, 0.3389], ["H", 0.6667, 0.1667, 0.3389], ["H", 0.8333, 0.5, 0.3389], ["H", 0.0, 0.8333, 0.3389], ["H", 1.0, 0.3333, 0.3389], ["Ga", 0.0024, 0.5054, 0.0006], ["Ga", 0.1697, 0.8309, 0.9995], ["Ga", 0.0038, 0.0014, 0.9979], ["Ga", 0.1608, 0.337, 0.0005], ["Ga", 0.3365, 0.6643, 0.0031], ["Ga", 0.3385, 0.1677, 0.9986], ["Ga", 0.4982, 0.4949, 0.9988], ["Ga", 0.6684, 0.8348, 0.9982], ["Ga", 0.4968, 0.9959, 0.0002], ["Ga", 0.6714, 0.3307, 0.0003], ["Ga", 0.8331, 0.6663, 0.0077], ["Ga", 0.8265, 0.1577, 0.0009], ["N", 0.1695, 0.667, 0.0147], ["N", 0.3319, 0.9988, 0.0132], ["N", 0.1695, 0.1696, 0.012], ["N", 0.334, 0.496, 0.0141], ["N", 0.5031, 0.8329, 0.0138], ["N", 0.5043, 0.3329, 0.0132], ["N", 0.6648, 0.666, 0.0127], ["N", 0.8364, 0.9963, 0.0132], ["N", 0.6628, 0.1609, 0.0142], ["N", 0.8354, 0.5011, 0.0147], ["N", 0.0031, 0.8336, 0.0126], ["N", 0.9904, 0.3315, 0.0135], ["Ga", 0.1669, 0.6669, 0.0556], ["Ga", 0.3337, 0.0005, 0.0548], ["Ga", 0.1675, 0.1672, 0.0541], ["Ga", 0.3334, 0.4988, 0.0554], ["Ga", 0.5011, 0.8341, 0.0552], ["Ga", 0.5002, 0.333, 0.0546], ["Ga", 0.6641, 0.6667, 0.0554], ["Ga", 0.834, 0.9993, 0.0547], ["Ga", 0.6661, 0.1657, 0.0553], ["Ga", 0.8336, 0.4983, 0.0562], ["Ga", 0.0027, 0.8358, 0.0554], ["Ga", 0.9986, 0.3329, 0.0551], ["N", 0.0, 0.5, 0.0685], ["N", 0.1667, 0.8333, 0.0685], ["N", 0.0, 0.0, 0.0685], ["N", 0.1667, 0.3333, 0.0685], ["N", 0.3333, 0.6667, 0.0685], ["N", 0.3333, 0.1667, 0.0685], ["N", 0.5, 0.5, 0.0685], ["N", 0.6667, 0.8333, 0.0685], ["N", 0.5, 0.0, 0.0685], ["N", 0.6667, 0.3333, 0.0685], ["N", 0.8333, 0.6667, 0.0685], ["N", 0.8333, 0.1667, 0.0685], ["Ga", 0.0, 0.5, 0.11], ["Ga", 0.1667, 0.8333, 0.11], ["Ga", 0.0, 0.0, 0.11], ["Ga", 0.1667, 0.3333, 0.11], ["Ga", 0.3333, 0.6667, 0.11], ["Ga", 0.3333, 0.1667, 0.11], ["Ga", 0.5, 0.5, 0.11], ["Ga", 0.6667, 0.8333, 0.11], ["Ga", 0.5, 0.0, 0.11], ["Ga", 0.6667, 0.3333, 0.11], ["Ga", 0.8333, 0.6667, 0.11], ["Ga", 0.8333, 0.1667, 0.11], ["N", 0.1667, 0.6667, 0.1235], ["N", 0.3333, 1.0, 0.1235], ["N", 0.1667, 0.1667, 0.1235], ["N", 0.3333, 0.5, 0.1235], ["N", 0.5, 0.8333, 0.1235], ["N", 0.5, 0.3333, 0.1235], ["N", 0.6667, 0.6667, 0.1235], ["N", 0.8333, 1.0, 0.1235], ["N", 0.6667, 0.1667, 0.1235], ["N", 0.8333, 0.5, 0.1235], ["N", 0.0, 0.8333, 0.1235], ["N", 1.0, 0.3333, 0.1235], ["Ga", 0.1667, 0.6667, 0.1649], ["Ga", 0.3333, 1.0, 0.1649], ["Ga", 0.1667, 0.1667, 0.1649], ["Ga", 0.3333, 0.5, 0.1649], ["Ga", 0.5, 0.8333, 0.1649], ["Ga", 0.5, 0.3333, 0.1649], ["Ga", 0.6667, 0.6667, 0.1649], ["Ga", 0.8333, 1.0, 0.1649], ["Ga", 0.6667, 0.1667, 0.1649], ["Ga", 0.8333, 0.5, 0.1649], ["Ga", 0.0, 0.8333, 0.1649], ["Ga", 1.0, 0.3333, 0.1649], ["N", 0.0, 0.5, 0.1785], ["N", 0.1667, 0.8333, 0.1785], ["N", 0.0, 0.0, 0.1785], ["N", 0.1667, 0.3333, 0.1785], ["N", 0.3333, 0.6667, 0.1785], ["N", 0.3333, 0.1667, 0.1785], ["N", 0.5, 0.5, 0.1785], ["N", 0.6667, 0.8333, 0.1785], ["N", 0.5, 0.0, 0.1785], ["N", 0.6667, 0.3333, 0.1785], ["N", 0.8333, 0.6667, 0.1785], ["N", 0.8333, 0.1667, 0.1785], ["Ga", 0.0, 0.5, 0.2199], ["Ga", 0.1667, 0.8333, 0.2199], ["Ga", 0.0, 0.0, 0.2199], ["Ga", 0.1667, 0.3333, 0.2199], ["Ga", 0.3333, 0.6667, 0.2199], ["Ga", 0.3333, 0.1667, 0.2199], ["Ga", 0.5, 0.5, 0.2199], ["Ga", 0.6667, 0.8333, 0.2199], ["Ga", 0.5, 0.0, 0.2199], ["Ga", 0.6667, 0.3333, 0.2199], ["Ga", 0.8333, 0.6667, 0.2199], ["Ga", 0.8333, 0.1667, 0.2199], ["N", 0.1667, 0.6667, 0.2335], ["N", 0.3333, 1.0, 0.2335], ["N", 0.1667, 0.1667, 0.2335], ["N", 0.3333, 0.5, 0.2335], ["N", 0.5, 0.8333, 0.2335], ["N", 0.5, 0.3333, 0.2335], ["N", 0.6667, 0.6667, 0.2335], ["N", 0.8333, 1.0, 0.2335], ["N", 0.6667, 0.1667, 0.2335], ["N", 0.8333, 0.5, 0.2335], ["N", 0.0, 0.8333, 0.2335], ["N", 1.0, 0.3333, 0.2335], ["H", 0.3333, 1.0, 0.2551], ["H", 0.1667, 0.1667, 0.2551], ["H", 0.3333, 0.5, 0.2551], ["H", 0.5, 0.8333, 0.2551], ["H", 0.6667, 0.6667, 0.2551], ["H", 0.6667, 0.1667, 0.2551], ["H", 0.8333, 0.5, 0.2551], ["H", 0.0, 0.8333, 0.2551], ["H", 1.0, 0.3333, 0.2551], ["O", 0.2427, 0.9922, 0.8066], ["Ti", 0.3669, 0.5226, 0.6947], ["Ti", 0.6378, 0.013, 0.9391], ["La", 0.9803, 0.6192, 0.8917], ["La", 0.4783, 0.7945, 0.6553], ["La", 0.9159, 0.3317, 0.937], ["O", 0.1241, 0.5221, 0.9123], ["La", 0.3556, 0.3439, 0.8603], ["O", 0.3156, 0.7848, 0.9151], ["O", 0.9761, 0.1509, 0.9082], ["O", 0.678, 0.9931, 0.7499], ["La", 0.1134, 0.0996, 0.7177], ["Ti", 0.2033, 0.6693, 0.9447], ["O", 0.795, 0.1204, 0.9612], ["O", 0.9924, 0.2107, 0.7098], ["O", 0.5036, 0.999, 0.6322], ["O", 0.4157, 0.6078, 0.8771], ["N", 0.1755, 0.657, 0.8584], ["O", 0.5431, 0.6347, 0.6817], ["O", 0.1267, 0.3485, 0.9627], ["La", 0.0748, 0.6726, 0.6685], ["O", 0.5024, 0.4948, 0.9599], ["O", 0.873, 0.4471, 0.679], ["O", 0.1677, 0.3257, 0.6307], ["O", 0.3978, 0.3179, 0.8122], ["N", 0.8083, 0.177, 0.6371], ["O", 0.6499, 0.3257, 0.631], ["O", 0.9488, 0.1298, 0.8073], ["O", 0.7219, 0.7665, 0.8142], ["O", 0.4758, 0.4765, 0.6316], ["La", 0.5669, 0.8241, 0.7907], ["N", 0.8436, 0.6786, 0.6386], ["O", 0.0512, 0.5226, 0.6333], ["La", 0.5036, 0.6603, 0.9288], ["O", 0.0206, 0.0001, 0.9593], ["O", 0.8706, 0.8747, 0.6873], ["La", 0.1655, 0.1503, 0.7962], ["O", 0.6885, 0.8371, 0.633], ["N", 0.3666, 0.8583, 0.7619], ["O", 0.3464, 0.0063, 0.8716], ["O", 0.6638, 0.8394, 0.9591], ["O", 0.3049, 0.334, 0.684], ["O", 0.7309, 0.509, 0.7805], ["La", 0.0049, 0.4898, 0.8227], ["Ti", 0.7063, 0.268, 0.8779], ["Ti", 0.2826, 0.8549, 0.7955], ["O", 0.1526, 0.1367, 0.8484], ["O", 0.6282, 0.142, 0.9142], ["Ti", 0.1878, 0.9963, 0.6475], ["O", 0.8753, 0.9003, 0.869], ["O", 0.6663, 0.71, 0.7584], ["O", 0.6284, 0.897, 0.9089], ["O", 0.0497, 0.4148, 0.7789], ["O", 0.023, 0.5433, 0.9616], ["O", 0.25, 0.2557, 0.753], ["La", 0.5207, 0.0441, 0.7294], ["O", 0.3911, 0.6046, 0.7868], ["O", 0.1135, 0.693, 0.7918], ["La", 0.8693, 0.9006, 0.9205], ["O", 0.7855, 0.3116, 0.7394], ["Ti", 0.6414, 0.1702, 0.6487], ["La", 0.5865, 0.3773, 0.931], ["O", 0.0373, 0.6093, 0.7204], ["La", 0.4579, 0.8804, 0.8712], ["La", 0.691, 0.8244, 0.7185], ["Ti", 0.3181, 0.3224, 0.6453], ["La", 0.115, 0.9179, 0.8568], ["La", 0.9034, 0.1888, 0.7637], ["O", 0.7527, 0.2645, 0.7998], ["O", 0.3628, 0.2779, 0.9054], ["La", 0.7152, 0.6729, 0.8579], ["O", 0.2656, 0.5922, 0.6777], ["N", 0.3283, 0.1707, 0.6328], ["La", 0.9337, 0.1448, 0.8575], ["O", 0.0745, 0.8669, 0.9049], ["O", 0.1891, 0.818, 0.9604], ["O", 0.1888, 0.8418, 0.6312], ["O", 0.9144, 0.6661, 0.8472], ["O", 0.6506, 0.1019, 0.8557], ["N", 0.0219, 0.9911, 0.6342], ["O", 0.9773, 0.9747, 0.7559], ["La", 0.3126, 0.9952, 0.9253], ["O", 0.3549, 0.1707, 0.9596], ["O", 0.4892, 0.9781, 0.9604], ["Ti", 0.703, 0.3377, 0.772], ["La", 0.2127, 0.6028, 0.7545], ["Ti", 0.8578, 0.4736, 0.7166], ["La", 0.1794, 0.217, 0.937], ["La", 0.4687, 0.4598, 0.7703], ["O", 0.798, 0.4203, 0.908], ["La", 0.6664, 0.4894, 0.6659], ["O", 0.5229, 0.221, 0.7663], ["O", 0.5365, 0.8893, 0.696], ["O", 0.7421, 0.5401, 0.7133], ["Ti", 0.2201, 0.5439, 0.8768], ["O", 0.1832, 0.9582, 0.6841], ["O", 0.6994, 0.6487, 0.9083], ["La", 0.508, 0.1604, 0.825], ["O", 0.889, 0.3543, 0.8627], ["O", 0.4321, 0.8928, 0.82], ["N", 0.5958, 0.3266, 0.8617], ["O", 0.3798, 0.5516, 0.7308], ["La", 0.8638, 0.7519, 0.7819], ["O", 0.3326, 0.6517, 0.9635], ["O", 0.7164, 0.3428, 0.9632], ["La", 0.995, 0.3128, 0.6661], ["O", 0.61, 0.1901, 0.6845], ["O", 0.1546, 0.3891, 0.8543], ["Ti", 0.8532, 0.8494, 0.6499]]}, "structure_after_r2scan": {"lattice_angstrom": [[9.567, 5.524, 0.0], [-9.567, 5.524, 0.0], [0.0, 0.0, 47.239]], "sites_fractional": [["Ga", 0.0019, 0.4995, 0.5965], ["Ga", 0.1667, 0.8342, 0.5922], ["Ga", 0.0031, 0.0022, 0.595], ["Ga", 0.1591, 0.3291, 0.5922], ["Ga", 0.3302, 0.6642, 0.5851], ["Ga", 0.3354, 0.1687, 0.5932], ["Ga", 0.5012, 0.4996, 0.5923], ["Ga", 0.6726, 0.8348, 0.5941], ["Ga", 0.4982, 0.0022, 0.5929], ["Ga", 0.6671, 0.335, 0.5923], ["Ga", 0.8376, 0.6681, 0.5984], ["Ga", 0.8287, 0.1665, 0.5982], ["N", 0.1651, 0.6669, 0.5794], ["N", 0.3334, 0.0012, 0.5794], ["N", 0.167, 0.1672, 0.5794], ["N", 0.331, 0.4973, 0.5796], ["N", 0.5013, 0.8327, 0.581], ["N", 0.5002, 0.3343, 0.579], ["N", 0.6691, 0.6663, 0.581], ["N", 0.8355, 0.0039, 0.5813], ["N", 0.6656, 0.1662, 0.5799], ["N", 0.8373, 0.5033, 0.5817], ["N", 0.9987, 0.8322, 0.5804], ["N", 0.9949, 0.3319, 0.5809], ["Ga", 0.1634, 0.6663, 0.5379], ["Ga", 0.3334, 0.0007, 0.5386], ["Ga", 0.1661, 0.1656, 0.5388], ["Ga", 0.333, 0.4972, 0.5377], ["Ga", 0.5029, 0.8358, 0.5383], ["Ga", 0.5, 0.3327, 0.5384], ["Ga", 0.6686, 0.6669, 0.5396], ["Ga", 0.8349, 0.0023, 0.54], ["Ga", 0.668, 0.1673, 0.5392], ["Ga", 0.8344, 0.5018, 0.5401], ["Ga", 0.9984, 0.8329, 0.5395], ["Ga", 0.9977, 0.3326, 0.5397], ["N", 0.0, 0.5, 0.5254], ["N", 0.1667, 0.8333, 0.5254], ["N", 0.0, 0.0, 0.5254], ["N", 0.1667, 0.3333, 0.5254], ["N", 0.3333, 0.6667, 0.5254], ["N", 0.3333, 0.1667, 0.5254], ["N", 0.5, 0.5, 0.5254], ["N", 0.6667, 0.8333, 0.5254], ["N", 0.5, 0.0, 0.5254], ["N", 0.6667, 0.3333, 0.5254], ["N", 0.8333, 0.6667, 0.5254], ["N", 0.8333, 0.1667, 0.5254], ["Ga", 0.0, 0.5, 0.484], ["Ga", 0.1667, 0.8333, 0.484], ["Ga", 0.0, 0.0, 0.484], ["Ga", 0.1667, 0.3333, 0.484], ["Ga", 0.3333, 0.6667, 0.484], ["Ga", 0.3333, 0.1667, 0.484], ["Ga", 0.5, 0.5, 0.484], ["Ga", 0.6667, 0.8333, 0.484], ["Ga", 0.5, 0.0, 0.484], ["Ga", 0.6667, 0.3333, 0.484], ["Ga", 0.8333, 0.6667, 0.484], ["Ga", 0.8333, 0.1667, 0.484], ["N", 0.1667, 0.6667, 0.4704], ["N", 0.3333, 1.0, 0.4704], ["N", 0.1667, 0.1667, 0.4704], ["N", 0.3333, 0.5, 0.4704], ["N", 0.5, 0.8333, 0.4704], ["N", 0.5, 0.3333, 0.4704], ["N", 0.6667, 0.6667, 0.4704], ["N", 0.8333, 1.0, 0.4704], ["N", 0.6667, 0.1667, 0.4704], ["N", 0.8333, 0.5, 0.4704], ["N", 0.0, 0.8333, 0.4704], ["N", 1.0, 0.3333, 0.4704], ["Ga", 0.1667, 0.6667, 0.429], ["Ga", 0.3333, 1.0, 0.429], ["Ga", 0.1667, 0.1667, 0.429], ["Ga", 0.3333, 0.5, 0.429], ["Ga", 0.5, 0.8333, 0.429], ["Ga", 0.5, 0.3333, 0.429], ["Ga", 0.6667, 0.6667, 0.429], ["Ga", 0.8333, 1.0, 0.429], ["Ga", 0.6667, 0.1667, 0.429], ["Ga", 0.8333, 0.5, 0.429], ["Ga", 0.0, 0.8333, 0.429], ["Ga", 1.0, 0.3333, 0.429], ["N", 0.0, 0.5, 0.4155], ["N", 0.1667, 0.8333, 0.4155], ["N", 0.0, 0.0, 0.4155], ["N", 0.1667, 0.3333, 0.4155], ["N", 0.3333, 0.6667, 0.4155], ["N", 0.3333, 0.1667, 0.4155], ["N", 0.5, 0.5, 0.4155], ["N", 0.6667, 0.8333, 0.4155], ["N", 0.5, 0.0, 0.4155], ["N", 0.6667, 0.3333, 0.4155], ["N", 0.8333, 0.6667, 0.4155], ["N", 0.8333, 0.1667, 0.4155], ["Ga", 0.0, 0.5, 0.374], ["Ga", 0.1667, 0.8333, 0.374], ["Ga", 0.0, 0.0, 0.374], ["Ga", 0.1667, 0.3333, 0.374], ["Ga", 0.3333, 0.6667, 0.374], ["Ga", 0.3333, 0.1667, 0.374], ["Ga", 0.5, 0.5, 0.374], ["Ga", 0.6667, 0.8333, 0.374], ["Ga", 0.5, 0.0, 0.374], ["Ga", 0.6667, 0.3333, 0.374], ["Ga", 0.8333, 0.6667, 0.374], ["Ga", 0.8333, 0.1667, 0.374], ["N", 0.1667, 0.6667, 0.3605], ["N", 0.3333, 1.0, 0.3605], ["N", 0.1667, 0.1667, 0.3605], ["N", 0.3333, 0.5, 0.3605], ["N", 0.5, 0.8333, 0.3605], ["N", 0.5, 0.3333, 0.3605], ["N", 0.6667, 0.6667, 0.3605], ["N", 0.8333, 1.0, 0.3605], ["N", 0.6667, 0.1667, 0.3605], ["N", 0.8333, 0.5, 0.3605], ["N", 0.0, 0.8333, 0.3605], ["N", 1.0, 0.3333, 0.3605], ["H", 0.3333, 1.0, 0.3389], ["H", 0.1667, 0.1667, 0.3389], ["H", 0.3333, 0.5, 0.3389], ["H", 0.5, 0.8333, 0.3389], ["H", 0.6667, 0.6667, 0.3389], ["H", 0.6667, 0.1667, 0.3389], ["H", 0.8333, 0.5, 0.3389], ["H", 0.0, 0.8333, 0.3389], ["H", 1.0, 0.3333, 0.3389], ["Ga", 0.0013, 0.502, 0.0013], ["Ga", 0.1681, 0.8276, 0.0002], ["Ga", 0.0055, 0.002, 0.9978], ["Ga", 0.1603, 0.335, 0.0007], ["Ga", 0.3346, 0.6624, 0.0021], ["Ga", 0.3378, 0.1687, 0.9974], ["Ga", 0.4999, 0.4963, 0.9992], ["Ga", 0.6676, 0.8339, 0.9979], ["Ga", 0.4966, 0.9957, 0.9996], ["Ga", 0.6696, 0.3304, 1.0], ["Ga", 0.8327, 0.665, 0.0072], ["Ga", 0.8262, 0.1572, 0.0005], ["N", 0.1693, 0.6649, 0.0152], ["N", 0.3313, 0.999, 0.0127], ["N", 0.1701, 0.1691, 0.0125], ["N", 0.3336, 0.4956, 0.0142], ["N", 0.5014, 0.8316, 0.0135], ["N", 0.5027, 0.3319, 0.0133], ["N", 0.6661, 0.6672, 0.0134], ["N", 0.8366, 0.9959, 0.0131], ["N", 0.6622, 0.1604, 0.0141], ["N", 0.8346, 0.5001, 0.015], ["N", 0.0026, 0.8329, 0.013], ["N", 0.9901, 0.3292, 0.0142], ["Ga", 0.1672, 0.6667, 0.0556], ["Ga", 0.3338, 0.001, 0.0542], ["Ga", 0.1679, 0.1673, 0.0539], ["Ga", 0.3333, 0.499, 0.055], ["Ga", 0.5006, 0.8338, 0.0546], ["Ga", 0.4998, 0.3326, 0.0542], ["Ga", 0.6644, 0.667, 0.0552], ["Ga", 0.834, 0.9993, 0.0543], ["Ga", 0.666, 0.1656, 0.0549], ["Ga", 0.8333, 0.4982, 0.056], ["Ga", 0.0023, 0.8356, 0.0552], ["Ga", 0.9984, 0.3323, 0.055], ["N", 0.0, 0.5, 0.0685], ["N", 0.1667, 0.8333, 0.0685], ["N", 0.0, 0.0, 0.0685], ["N", 0.1667, 0.3333, 0.0685], ["N", 0.3333, 0.6667, 0.0685], ["N", 0.3333, 0.1667, 0.0685], ["N", 0.5, 0.5, 0.0685], ["N", 0.6667, 0.8333, 0.0685], ["N", 0.5, 0.0, 0.0685], ["N", 0.6667, 0.3333, 0.0685], ["N", 0.8333, 0.6667, 0.0685], ["N", 0.8333, 0.1667, 0.0685], ["Ga", 0.0, 0.5, 0.11], ["Ga", 0.1667, 0.8333, 0.11], ["Ga", 0.0, 0.0, 0.11], ["Ga", 0.1667, 0.3333, 0.11], ["Ga", 0.3333, 0.6667, 0.11], ["Ga", 0.3333, 0.1667, 0.11], ["Ga", 0.5, 0.5, 0.11], ["Ga", 0.6667, 0.8333, 0.11], ["Ga", 0.5, 0.0, 0.11], ["Ga", 0.6667, 0.3333, 0.11], ["Ga", 0.8333, 0.6667, 0.11], ["Ga", 0.8333, 0.1667, 0.11], ["N", 0.1667, 0.6667, 0.1235], ["N", 0.3333, 1.0, 0.1235], ["N", 0.1667, 0.1667, 0.1235], ["N", 0.3333, 0.5, 0.1235], ["N", 0.5, 0.8333, 0.1235], ["N", 0.5, 0.3333, 0.1235], ["N", 0.6667, 0.6667, 0.1235], ["N", 0.8333, 1.0, 0.1235], ["N", 0.6667, 0.1667, 0.1235], ["N", 0.8333, 0.5, 0.1235], ["N", 0.0, 0.8333, 0.1235], ["N", 1.0, 0.3333, 0.1235], ["Ga", 0.1667, 0.6667, 0.1649], ["Ga", 0.3333, 1.0, 0.1649], ["Ga", 0.1667, 0.1667, 0.1649], ["Ga", 0.3333, 0.5, 0.1649], ["Ga", 0.5, 0.8333, 0.1649], ["Ga", 0.5, 0.3333, 0.1649], ["Ga", 0.6667, 0.6667, 0.1649], ["Ga", 0.8333, 1.0, 0.1649], ["Ga", 0.6667, 0.1667, 0.1649], ["Ga", 0.8333, 0.5, 0.1649], ["Ga", 0.0, 0.8333, 0.1649], ["Ga", 1.0, 0.3333, 0.1649], ["N", 0.0, 0.5, 0.1785], ["N", 0.1667, 0.8333, 0.1785], ["N", 0.0, 0.0, 0.1785], ["N", 0.1667, 0.3333, 0.1785], ["N", 0.3333, 0.6667, 0.1785], ["N", 0.3333, 0.1667, 0.1785], ["N", 0.5, 0.5, 0.1785], ["N", 0.6667, 0.8333, 0.1785], ["N", 0.5, 0.0, 0.1785], ["N", 0.6667, 0.3333, 0.1785], ["N", 0.8333, 0.6667, 0.1785], ["N", 0.8333, 0.1667, 0.1785], ["Ga", 0.0, 0.5, 0.2199], ["Ga", 0.1667, 0.8333, 0.2199], ["Ga", 0.0, 0.0, 0.2199], ["Ga", 0.1667, 0.3333, 0.2199], ["Ga", 0.3333, 0.6667, 0.2199], ["Ga", 0.3333, 0.1667, 0.2199], ["Ga", 0.5, 0.5, 0.2199], ["Ga", 0.6667, 0.8333, 0.2199], ["Ga", 0.5, 0.0, 0.2199], ["Ga", 0.6667, 0.3333, 0.2199], ["Ga", 0.8333, 0.6667, 0.2199], ["Ga", 0.8333, 0.1667, 0.2199], ["N", 0.1667, 0.6667, 0.2335], ["N", 0.3333, 1.0, 0.2335], ["N", 0.1667, 0.1667, 0.2335], ["N", 0.3333, 0.5, 0.2335], ["N", 0.5, 0.8333, 0.2335], ["N", 0.5, 0.3333, 0.2335], ["N", 0.6667, 0.6667, 0.2335], ["N", 0.8333, 1.0, 0.2335], ["N", 0.6667, 0.1667, 0.2335], ["N", 0.8333, 0.5, 0.2335], ["N", 0.0, 0.8333, 0.2335], ["N", 1.0, 0.3333, 0.2335], ["H", 0.3333, 1.0, 0.2551], ["H", 0.1667, 0.1667, 0.2551], ["H", 0.3333, 0.5, 0.2551], ["H", 0.5, 0.8333, 0.2551], ["H", 0.6667, 0.6667, 0.2551], ["H", 0.6667, 0.1667, 0.2551], ["H", 0.8333, 0.5, 0.2551], ["H", 0.0, 0.8333, 0.2551], ["H", 1.0, 0.3333, 0.2551], ["O", 0.1623, 0.9501, 0.8047], ["Ti", 0.3627, 0.5203, 0.6958], ["Ti", 0.634, 0.0084, 0.9387], ["La", 0.947, 0.6038, 0.8827], ["La", 0.4663, 0.794, 0.6569], ["La", 0.904, 0.3284, 0.9357], ["O", 0.1112, 0.5226, 0.9117], ["La", 0.3612, 0.3624, 0.8594], ["O", 0.3157, 0.7797, 0.916], ["O", 0.9704, 0.1624, 0.9097], ["O", 0.6661, 0.9914, 0.7505], ["La", 0.1193, 0.1022, 0.7193], ["Ti", 0.1903, 0.6556, 0.9436], ["O", 0.7892, 0.1183, 0.9618], ["O", 0.9985, 0.2143, 0.7091], ["O", 0.4988, 0.9988, 0.632], ["O", 0.418, 0.6343, 0.875], ["N", 0.1652, 0.6645, 0.8578], ["O", 0.531, 0.6321, 0.68], ["O", 0.1218, 0.341, 0.9635], ["La", 0.0587, 0.6757, 0.6683], ["O", 0.5159, 0.5064, 0.9611], ["O", 0.8611, 0.4526, 0.6797], ["O", 0.1622, 0.3263, 0.6316], ["O", 0.4016, 0.3218, 0.8116], ["N", 0.8065, 0.1772, 0.6376], ["O", 0.6455, 0.3248, 0.6308], ["O", 0.9784, 0.1974, 0.8088], ["O", 0.7233, 0.8226, 0.8169], ["O", 0.4703, 0.475, 0.631], ["La", 0.5491, 0.8294, 0.791], ["N", 0.8395, 0.6785, 0.6391], ["O", 0.0479, 0.5244, 0.6337], ["La", 0.4928, 0.6527, 0.9277], ["O", 0.0294, 0.0014, 0.9596], ["O", 0.8524, 0.8616, 0.6877], ["La", 0.164, 0.1611, 0.7965], ["O", 0.6792, 0.8347, 0.6333], ["N", 0.3454, 0.8732, 0.7604], ["O", 0.33, 0.0054, 0.8782], ["O", 0.6617, 0.8371, 0.9591], ["O", 0.3136, 0.3347, 0.6842], ["O", 0.737, 0.5243, 0.7786], ["La", 0.0299, 0.456, 0.8177], ["Ti", 0.7009, 0.2663, 0.8778], ["Ti", 0.2574, 0.8547, 0.7947], ["O", 0.1578, 0.1487, 0.85], ["O", 0.6392, 0.143, 0.914], ["Ti", 0.181, 0.9967, 0.6475], ["O", 0.8811, 0.9251, 0.8721], ["O", 0.663, 0.72, 0.7631], ["O", 0.6239, 0.8915, 0.9084], ["O", 0.0515, 0.4173, 0.769], ["O", 0.0186, 0.5312, 0.9631], ["O", 0.2623, 0.2588, 0.752], ["La", 0.5195, 0.054, 0.7301], ["O", 0.3805, 0.6048, 0.7876], ["O", 0.1205, 0.674, 0.7918], ["La", 0.8665, 0.8988, 0.9227], ["O", 0.7837, 0.3217, 0.7381], ["Ti", 0.6378, 0.1692, 0.6483], ["La", 0.5822, 0.3824, 0.9296], ["O", 0.0239, 0.6283, 0.7194], ["La", 0.4499, 0.8897, 0.8717], ["La", 0.6714, 0.8062, 0.7206], ["Ti", 0.3144, 0.3236, 0.6455], ["La", 0.1061, 0.9232, 0.8581], ["La", 0.9007, 0.1877, 0.7608], ["O", 0.7674, 0.2874, 0.8002], ["O", 0.3735, 0.3629, 0.9073], ["La", 0.699, 0.7163, 0.86], ["O", 0.2518, 0.5839, 0.6814], ["N", 0.3258, 0.1716, 0.6335], ["La", 0.9362, 0.1556, 0.8594], ["O", 0.0522, 0.8471, 0.9057], ["O", 0.1771, 0.8022, 0.9618], ["O", 0.1851, 0.8441, 0.6312], ["O", 0.8849, 0.6993, 0.8417], ["O", 0.6475, 0.1045, 0.8551], ["N", 0.0143, 0.9913, 0.635], ["O", 0.9778, 0.005, 0.7585], ["La", 0.2836, 0.9742, 0.9278], ["O", 0.3526, 0.1767, 0.9583], ["O", 0.4856, 0.9777, 0.9604], ["Ti", 0.7131, 0.3535, 0.7719], ["La", 0.2113, 0.6188, 0.75], ["Ti", 0.8463, 0.4859, 0.7169], ["La", 0.1783, 0.2274, 0.9349], ["La", 0.4716, 0.4681, 0.7703], ["O", 0.7912, 0.4191, 0.9076], ["La", 0.6551, 0.487, 0.6655], ["O", 0.532, 0.228, 0.7688], ["O", 0.5237, 0.8838, 0.6971], ["O", 0.7154, 0.535, 0.7129], ["Ti", 0.2185, 0.5611, 0.8769], ["O", 0.1732, 0.9563, 0.6837], ["O", 0.6971, 0.6536, 0.9082], ["La", 0.5198, 0.176, 0.8232], ["O", 0.8821, 0.3653, 0.8609], ["O", 0.411, 0.9127, 0.8196], ["N", 0.58, 0.3181, 0.864], ["O", 0.4026, 0.5758, 0.7309], ["La", 0.8638, 0.7682, 0.7903], ["O", 0.322, 0.6402, 0.9631], ["O", 0.7094, 0.3455, 0.9631], ["La", 0.9904, 0.3176, 0.6675], ["O", 0.6055, 0.1865, 0.684], ["O", 0.1569, 0.4022, 0.8552], ["Ti", 0.8427, 0.8473, 0.6505]]}, "definitions": "The barrier for holes is the channel's valence edge less the insulator's, and that for electrons is the insulator's conduction edge less the channel's. By our own rule, the glass's valence edge passes over one filled level for every 20 anions, which in oxides usually puts it 0.2 to 0.7 eV under the highest, and with nitrogen can put it further. Its conduction edge passes over up to as many empty levels that are spread over fewer than ten atoms.", "run_times": ["r²SCAN and HSE06 on the channel's crystal (4 atoms): 11 s on 16 vCPUs (Intel Xeon).", "melt, quench and vibrations of the glass with PET-MAD, 6 runs (95 atoms): 1,873 to 1,937 s each on 4 vCPUs (AMD EPYC).", "r²SCAN relaxation of the glass in the DFT code, 6 runs (95 atoms): 375 to 842 s each on 16 vCPUs (Intel Xeon).", "levels of the glass in the DFT code, once with HSE06 and twice with dielectric-dependent PBE0, 6 runs (95 atoms): 301 to 638 s each on 16 vCPUs (AMD EPYC, Intel Xeon).", "melt and quench of the insulator on the channel with PET-MAD, 10 runs (277 atoms): 719 to 3,154 s each on 16 vCPUs (AMD EPYC, Intel Xeon).", "r²SCAN relaxation of the stack in the DFT code, 10 runs (367 atoms): 475 to 1,443 s each on 16 vCPUs (AMD EPYC, Intel Xeon)."]}